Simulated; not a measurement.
{"material": "amorphous SiO₂/largely crystalline HfO₂ with an oxide layer of 75% Gd and 25% Lu", "family": "dipole layers between amorphous silica and largely crystalline hafnia", "design": {"dopant": "Gd", "codopant": "Lu", "share": 25}, "added_cations_1e14_per_cm2": {"Gd": 5.44, "Lu": 1.81}, "method": "Learned potentials made this structure. NEP89 quenched the two films, and PET-MAD relaxed them, and then, with every mass set to 25 u, melted the middle of the stack at 5000 K, held it at 3200 K for 4.5 ps, cooled it to 1400 K in 9 ps and then to 100 K, and relaxed it. r²SCAN in VASP at 420 eV (PAW, Γ point, dipole correction) then relaxed it for up to 12 steps, towards 0.12 eV/Å. Atoms tagged 0 stayed where the potentials put them, and those tagged 2 moved as one body. A threshold shift is the vacuum step of a blank, which is the same stack with a layer of HfO₂, less this stack's. The learned potential is poor for open 4f shells, so it melted Y in place of Gd, and only the DFT relaxation tells the two apart. There Gd is trivalent, with its 4f electrons held in the core, so their levels are left out of the gap. Our DFT code has no PAW file of Eu, Gd or Yb with 4f in the core, so VASP calculated these cells. The undoped ones are our DFT code's.", "check_against_measurements": "This method missed its check: for six elements, differences between mean shifts were 0.32 V off, where 0.25 was allowed and predicting no change gives 0.44. That supports a large change's direction, and not its size. The other quantities are unchecked. Measured with Gd alone, in other stacks: about −0.35 V from a cap of unknown dose, though +0.11 V without the gate's silicon overlayer (Caraveo-Frescas et al., Applied Physics Letters, 2012). No measured shift was compared for Lu.", "limits": "There is no silicon channel, gate metal or fixed charge, and the layer was put at the interface by hand. The potentials have no explicit long-range electrostatics. PET-MAD's energies favour large dipoles more than r²SCAN's do, so it probably exaggerates differences between layers. The slab's free faces can set its gap. The melt's height is fixed by an assumed volume for each oxide, which the added thickness mostly repeats.", "note": "This is one small glass. Its step scatters from glass to glass by 0.6 to 1.2 V, depending on the layer, so only the mean of many is a prediction. A state's shares are of its weight inside VASP's PAW spheres, and another division would give other shares.", "zero_of_the_shifts": "The blank only adds HfO₂ to HfO₂, which should shift nothing, yet its vacuum step lies 0.26 ± 0.05 V from that of the stack with no layer, for an unknown cause. So the zero of these shifts is unsure by about that much, and those from the blank were mostly more negative than the measured ones.", "threshold_shift_of_all_cells_V": {"mean": -0.464, "standard_error": 0.085, "cells": 128, "mean_from_the_stack_with_no_layer": -0.2}, "r2SCAN": {"vacuum_step_hafnia_less_silica_eV": -0.491, "slab_gap_eV": 4.321, "highest_filled_state_shares": {"Si": 0.0, "O": 0.95, "Hf": 0.03, "Gd": 0.02, "Lu": 0.0}, "lowest_empty_state_shares": {"Si": 0.23, "O": 0.34, "Hf": 0.21, "Gd": 0.22, "Lu": 0.01}, "threshold_shift_V": -0.13, "largest_force_left_eV_per_angstrom": 1.285, "dopants": {"Gd": {"effective_coordination_number": 5.17, "oxygen_bond_angstrom": 2.281, "share_of_its_oxygens_on_Si": 0.83, "share_of_its_oxygens_on_Hf": 0.17}, "Lu": {"effective_coordination_number": 6.11, "oxygen_bond_angstrom": 2.241, "share_of_its_oxygens_on_Si": 0.29, "share_of_its_oxygens_on_Hf": 0.93}}, "Si_O_Si_bridges": 40, "oxygens_on_one_Si": 18, "O_O_bonds": 0}, "structure_from_the_learned_potentials": {"cell_angstrom": [10.5, 10.5, 30.0], "elements": "Si O O Si Si O O O O Si O O O Si O Si O Si O O O O Si O Si Si Si Si O O Si O O O Si Si Si Si O O O O Si O O O Si O O O O O O O O Si O O O O O O O O O Si O Si O Si O Si O O O Hf O O Hf O Hf Hf Hf O O Hf Hf O Hf O O O Hf O Hf O O O O O Hf Hf O O Hf O Hf O O O O O O Hf Hf O O Hf O O O O O Hf O Hf O O O Hf O Hf O O O Hf Hf O O Hf O O O O Gd Lu Gd Gd Gd O Gd O O Lu O O O O O O O O O Gd", "tags": "01111010111010101101110001110011001101001000010100111111110111100010000121221121212121122221121111212221221111211112212212112222221221121211212111111111111111111111", "positions_angstrom": [[6.169, 8.598, 8.809], [1.06, 8.601, 13.883], [9.993, 3.24, 9.826], [8.945, 0.94, 12.103], [7.781, 3.646, 12.996], [3.147, 6.063, 7.05], [10.468, 5.633, 10.646], [7.966, 6.501, 6.306], [5.382, 8.128, 10.162], [9.037, 5.757, 14.525], [4.849, 6.881, 12.275], [3.481, 0.656, 8.469], [9.444, 5.87, 16.098], [1.668, 5.991, 7.74], [7.868, 6.749, 14.113], [1.436, 3.488, 6.44], [3.556, 4.586, 15.802], [1.174, 7.056, 13.358], [7.749, 8.847, 9.0], [3.525, 0.577, 19.434], [5.197, 4.26, 10.151], [2.528, 6.473, 13.938], [9.06, 3.06, 6.786], [9.16, 4.525, 7.431], [2.323, 1.757, 8.657], [10.073, 4.168, 11.128], [1.93, 3.484, 15.567], [0.791, 6.962, 10.376], [2.502, 4.258, 5.427], [5.231, 5.897, 5.65], [8.756, 7.824, 9.768], [8.501, 4.291, 11.644], [0.892, 1.212, 9.179], [1.892, 6.64, 9.219], [4.768, 8.427, 11.707], [1.154, 2.474, 13.286], [6.396, 6.218, 6.793], [4.446, 5.642, 16.69], [6.425, 4.864, 7.731], [9.197, 1.808, 7.82], [6.342, 4.361, 12.98], [5.918, 7.503, 7.649], [6.14, 3.351, 7.154], [2.119, 2.193, 7.105], [5.834, 2.175, 8.223], [2.951, 2.843, 9.71], [3.899, 4.96, 6.077], [3.427, 9.371, 11.707], [10.445, 3.09, 5.846], [4.702, 3.563, 6.405], [10.368, 6.15, 13.622], [1.502, 7.369, 11.756], [10.312, 8.299, 10.179], [0.615, 3.646, 12.216], [7.842, 2.009, 12.751], [4.331, 3.013, 10.627], [4.166, 3.042, 12.217], [8.801, 9.903, 12.49], [7.493, 2.953, 6.271], [2.244, 1.278, 12.802], [8.644, 4.174, 14.257], [8.99, 0.95, 10.433], [1.181, 4.57, 16.61], [9.209, 6.753, 8.637], [0.376, 6.528, 6.819], [5.028, 0.92, 8.888], [7.977, 7.184, 10.988], [9.854, 1.72, 9.302], [5.696, 10.062, 8.388], [9.309, 6.097, 7.189], [1.32, 4.409, 7.8], [0.379, 6.007, 16.841], [7.376, 10.052, 22.755], [0.163, 3.431, 18.954], [2.122, 2.316, 24.52], [5.626, 3.688, 23.045], [0.102, 5.945, 18.47], [2.476, 9.862, 17.013], [3.878, 6.271, 24.148], [3.934, 8.55, 18.949], [2.125, 3.686, 23.047], [5.522, 9.858, 19.266], [9.125, 8.938, 23.048], [5.766, 0.903, 20.537], [5.628, 5.126, 24.571], [7.409, 2.08, 20.365], [0.386, 7.293, 20.402], [7.374, 7.526, 22.564], [0.378, 6.273, 24.148], [0.373, 7.525, 22.563], [9.125, 7.567, 24.521], [5.58, 8.637, 20.957], [2.086, 9.703, 18.949], [5.627, 10.376, 24.571], [3.684, 0.806, 16.25], [0.696, 0.627, 19.266], [9.226, 6.136, 20.72], [7.443, 3.468, 18.881], [2.122, 7.566, 24.523], [2.556, 2.373, 16.585], [2.125, 8.937, 23.049], [7.377, 6.273, 24.147], [3.87, 7.525, 22.564], [0.346, 8.576, 18.878], [0.376, 1.023, 24.145], [0.375, 10.05, 22.757], [0.24, 2.146, 20.448], [7.48, 5.995, 18.927], [9.043, 0.956, 20.661], [7.527, 0.876, 18.437], [0.372, 2.274, 22.561], [4.09, 3.404, 18.92], [1.276, 7.229, 16.464], [9.058, 4.741, 19.29], [7.368, 7.353, 20.431], [9.125, 10.376, 24.571], [3.869, 2.274, 22.562], [5.769, 4.714, 19.008], [0.377, 4.802, 22.758], [2.126, 10.375, 24.572], [5.506, 6.154, 20.463], [5.623, 2.318, 24.517], [2.144, 3.081, 20.789], [3.805, 7.224, 20.422], [2.128, 5.125, 24.573], [3.876, 1.024, 24.146], [9.123, 2.318, 24.517], [3.876, 4.801, 22.758], [5.623, 7.567, 24.519], [9.126, 3.688, 23.045], [3.559, 10.236, 14.618], [7.376, 1.024, 24.144], [3.875, 10.05, 22.758], [2.1, 6.069, 20.318], [5.389, 1.618, 15.257], [5.625, 8.938, 23.047], [4.048, 2.185, 20.466], [7.371, 2.277, 22.561], [9.059, 3.472, 20.934], [6.816, 0.911, 16.495], [9.127, 5.126, 24.571], [9.12, 8.637, 20.905], [7.376, 4.803, 22.755], [5.264, 10.467, 17.292], [1.268, 9.904, 12.187], [9.161, 9.949, 19.194], [7.511, 8.802, 13.772], [4.422, 0.853, 12.919], [4.118, 4.958, 13.673], [7.685, 10.075, 15.511], [6.418, 5.702, 11.176], [7.251, 8.792, 19.012], [0.63, 2.57, 14.859], [2.154, 4.436, 18.818], [5.837, 4.888, 17.021], [3.843, 5.874, 18.239], [5.011, 1.423, 10.464], [10.428, 1.304, 12.636], [5.726, 3.438, 20.9], [2.105, 8.652, 20.879], [4.58, 6.958, 15.775], [5.765, 9.396, 12.589], [2.433, 3.578, 13.964], [2.842, 8.237, 15.455]]}, "structure_after_r2SCAN": {"cell_angstrom": [10.5, 10.5, 30.0], "elements": "Si O O Si Si O O O O Si O O O Si O Si O Si O O O O Si O Si Si Si Si O O Si O O O Si Si Si Si O O O O Si O O O Si O O O O O O O O Si O O O O O O O O O Si O Si O Si O Si O O O Hf O O Hf O Hf Hf Hf O O Hf Hf O Hf O O O Hf O Hf O O O O O Hf Hf O O Hf O Hf O O O O O O Hf Hf O O Hf O O O O O Hf O Hf O O O Hf O Hf O O O Hf Hf O O Hf O O O O Gd Lu Gd Gd Gd O Gd O O Lu O O O O O O O O O Gd", "tags": "01111010111010101101110001110011001101001000010100111111110111100010000121221121212121122221121111212221221111211112212212112222221221121211212111111111111111111111", "positions_angstrom": [[6.169, 8.598, 8.809], [1.216, 8.284, 14.094], [9.965, 3.234, 9.832], [9.04, 0.81, 12.021], [7.912, 3.458, 13.104], [3.147, 6.063, 7.05], [10.489, 5.586, 10.65], [7.966, 6.501, 6.306], [5.398, 8.096, 10.147], [9.164, 5.553, 14.554], [5.084, 6.904, 12.391], [3.481, 0.656, 8.469], [9.632, 5.83, 16.081], [1.668, 5.991, 7.74], [7.989, 6.502, 14.09], [1.436, 3.488, 6.44], [3.448, 4.04, 15.891], [1.263, 6.816, 13.384], [7.749, 8.847, 9.0], [3.434, -0.353, 19.508], [5.334, 4.151, 10.292], [2.625, 6.153, 13.866], [9.06, 3.06, 6.786], [9.16, 4.525, 7.431], [2.323, 1.757, 8.657], [10.143, 4.116, 11.155], [1.908, 3.057, 15.566], [0.804, 6.927, 10.393], [2.502, 4.258, 5.427], [5.231, 5.897, 5.65], [8.775, 7.834, 9.775], [8.609, 4.199, 11.778], [0.892, 1.212, 9.179], [1.892, 6.64, 9.219], [4.866, 8.381, 11.7], [1.236, 2.288, 13.19], [6.396, 6.218, 6.793], [4.406, 4.977, 16.821], [6.425, 4.864, 7.731], [9.197, 1.808, 7.82], [6.45, 4.118, 13.088], [5.918, 7.503, 7.649], [6.14, 3.351, 7.154], [2.119, 2.193, 7.105], [5.834, 2.175, 8.223], [2.996, 2.836, 9.711], [3.899, 4.96, 6.077], [3.476, 9.227, 11.765], [10.445, 3.09, 5.846], [4.702, 3.563, 6.405], [10.468, 5.892, 13.59], [1.491, 7.28, 11.806], [10.346, 8.263, 10.172], [0.746, 3.528, 12.152], [7.982, 1.832, 12.795], [4.361, 2.939, 10.68], [4.184, 2.906, 12.271], [9.084, 9.765, 12.434], [7.493, 2.953, 6.271], [2.329, 1.081, 12.767], [8.789, 3.954, 14.369], [8.93, 0.909, 10.366], [1.055, 4.044, 16.618], [9.209, 6.753, 8.637], [0.376, 6.528, 6.819], [5.028, 0.92, 8.888], [8.027, 7.249, 11.063], [9.854, 1.72, 9.302], [5.696, 10.062, 8.388], [9.309, 6.097, 7.189], [1.32, 4.409, 7.8], [0.489, 5.576, 16.95], [7.277, 9.24, 22.65], [0.088, 2.664, 18.87], [2.024, 1.504, 24.415], [5.528, 2.876, 22.94], [-0.024, 5.277, 18.497], [2.462, 9.432, 17.002], [3.779, 5.459, 24.043], [3.803, 7.706, 18.774], [2.027, 2.874, 22.942], [5.363, 8.994, 19.175], [9.027, 8.126, 22.942], [5.73, 0.094, 20.324], [5.53, 4.314, 24.466], [7.369, 1.264, 20.275], [0.291, 6.468, 20.331], [7.276, 6.714, 22.458], [0.279, 5.461, 24.043], [0.274, 6.713, 22.458], [9.027, 6.755, 24.416], [5.445, 7.819, 20.852], [1.975, 8.876, 18.836], [5.529, 9.564, 24.465], [3.707, 0.396, 16.332], [0.63, -0.17, 19.197], [9.13, 5.313, 20.686], [7.378, 2.684, 18.828], [2.024, 6.754, 24.418], [2.431, 1.89, 16.62], [2.026, 8.125, 22.944], [7.279, 5.46, 24.042], [3.772, 6.713, 22.459], [0.229, 7.808, 18.835], [0.278, 0.211, 24.04], [0.277, 9.238, 22.652], [0.168, 1.339, 20.355], [7.387, 5.194, 18.885], [8.984, 0.135, 20.63], [7.702, 0.172, 18.31], [0.274, 1.462, 22.456], [4.033, 2.495, 18.809], [1.694, 6.637, 16.818], [8.999, 3.96, 19.235], [7.273, 6.556, 20.35], [9.027, 9.564, 24.466], [3.771, 1.462, 22.456], [5.716, 3.885, 19.024], [0.279, 3.99, 22.653], [2.028, 9.563, 24.466], [5.425, 5.332, 20.445], [5.525, 1.506, 24.411], [2.073, 2.241, 20.677], [3.693, 6.383, 20.296], [2.03, 4.312, 24.467], [3.778, 0.212, 24.041], [9.025, 1.506, 24.412], [3.778, 3.989, 22.652], [5.525, 6.755, 24.414], [9.028, 2.876, 22.94], [3.56, 9.928, 14.652], [7.278, 0.212, 24.039], [3.777, 9.238, 22.652], [1.989, 5.213, 20.256], [5.396, 1.24, 15.412], [5.527, 8.126, 22.941], [3.977, 1.309, 20.394], [7.273, 1.465, 22.455], [8.99, 2.654, 20.841], [6.859, 0.298, 16.512], [9.029, 4.314, 24.466], [9.014, 7.806, 20.823], [7.278, 3.991, 22.65], [5.269, 9.862, 17.275], [1.305, 9.68, 12.381], [9.076, 9.149, 19.145], [7.604, 8.516, 13.415], [4.487, 0.691, 13.025], [4.238, 4.65, 13.842], [7.626, 9.537, 15.386], [6.566, 5.587, 11.341], [7.144, 8.032, 18.96], [0.661, 2.177, 14.745], [2.069, 3.536, 18.736], [5.75, 4.127, 17.051], [3.792, 5.067, 18.369], [5.026, 1.366, 10.471], [10.554, 1.224, 12.402], [5.626, 2.591, 20.817], [2.022, 7.8, 20.766], [4.638, 6.281, 15.895], [5.862, 9.452, 12.459], [2.422, 3.333, 13.967], [3.048, 7.782, 15.545]]}, "run_times": ["melt and quench of 2 cells with the learned potential PET-MAD, 64 runs (164 atoms): 1,991 to 5,593 s each on 4 vCPUs (AMD EPYC, Intel Xeon).", "r²SCAN relaxation in VASP, 128 runs (164 atoms): 2,190 to 6,919 s each on 16 vCPUs (AMD EPYC, Intel Xeon).", "a step, with no result as it stopped with an error, 8 runs: 3,705 to 4,633 s each on 16 vCPUs (AMD EPYC, Intel Xeon)."]}